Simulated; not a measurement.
{"formula": "Fe2CoZnN", "space_group": "P4/mmm", "property": "optical response and colour of a metal", "method": {"name": "r²SCAN", "program": "dft", "known_error": "In our tests on 21 metals, its reflectance near 633 nm missed the measured one by 4 percentage points in the median, but by 19 to 28 in copper, TiN and AuAl₂, and in an earlier test by 38 in VN."}, "notes": ["The spectrum is that of independent particles, without local fields or spin–orbit coupling. The free electrons' damping isn't calculated, but taken as 0.1 eV. The transitions between bands are smeared by 0.1 eV, and their lifetimes, which would smooth peaks and dips, are left out.", "A reflectance is a flat surface's at normal incidence, and the colour is that of its mirror reflection in daylight. They and ε are means over polarisations. The film is free-standing and has that mean ε, and the sunlight is AM1.5G. The sphere is far smaller than the wavelength, and a value for a range is a mean over photon energy.", "These are the figures of the magnetic order that is given, and can change much with that order. The plasma energy and colour can be far off if the moments are false.", "The lowest plasmon is taken as the first energy at which ε₁ rises through zero with an ε₂ under 2, or under 5 if that zero is sharp. The strongest peak of energy loss can lie far higher. Over 8 eV ε₁ often grazes zero, so the plasmon can be many eV wide, and another zero could have counted. Its energy hasn't been tested against measurement.", "The remaining notes are on the crystal's structure and ground state.", "r²SCAN can give a metal moments that are too large, or that the real one lacks, and can choose the wrong order."], "structure": {"cell": {"a": 3.774, "c": 3.769}, "sites": [["Fe", "2e", 0, 0.5, 0.5], ["Co", "1a", 0, 0, 0], ["Zn", "1c", 0.5, 0.5, 0], ["N", "1b", 0, 0, 0.5]], "relaxed_in": "r²SCAN", "starting_structure": "a calculated one from the Open Quantum Materials Database"}, "values": {"unscreened_plasma_energy_of_free_electrons_eV": 3.67, "least_unscreened_plasma_energy_over_polarisations_eV": 3.25, "polarisation_of_plasmon_and_onset": "across c", "lowest_plasmon_eV": 14.58, "interband_onset_eV": null, "reflectance_percent": {"450 nm": 44, "550 nm": 47, "633 nm": 48, "650 nm": 47}, "permittivity_at_633_nm": {"ε1": 4.6, "ε2": 17}, "interband_ε2": {"0.5 eV": 32, "0.75 eV": 40, "1 eV": 29, "1.25 eV": 24, "1.5 eV": 16, "2 eV": 17, "3 eV": 12, "5 eV": 7.7}, "colour_CIELAB": {"L*": 74, "a*": -1, "b*": 3, "C*": 3}, "sunlight_absorbed_by_an_opaque_piece_percent": 49, "daylight_through_a_10_nm_film_percent": 28, "width_of_hyperbolic_range_eV": 0.0, "absorption_of_a_small_sphere_in_water_um2_per_um3": {"400 to 700 nm": 15, "700 to 1350 nm": 6.8}, "mean_interband_ε2_from_800_to_2500_nm": 29}, "ground_state": {"method": "r²SCAN", "program": "dft", "energy_above_hull_meV_per_atom": 81, "magnetic_order": "ferromagnetic"}, "notes_on_the_results": {"notes": ["The free electrons' plasma energy is 3.67 eV (3.9 across c and 3.2 along c). The plasmon is given for light polarised across c, where the crystal conducts best. That polarisation's ε₁ first rises through zero at 0.97 eV, but with an ε₂ of 27 that is too damped to count as a plasmon. The lowest zero that is sharp, or has little loss, is the plasmon at 14.58 eV.", "Up to 8 eV, the mean ε₂ of the transitions between bands has local peaks of 41 at 0.7 eV and 12 at 5.6 eV. For light polarised across c, the ε₂ of the transitions between bands is already over 1 at 0.3 eV, the lowest energy that is looked at, so no onset is given. A clear window, in which it stays under 1 just above the plasmon, is looked for only where the plasmon lies under 5 eV.", "At 633 nm, depending on the polarisation, it reflects 50% across c and 42% along c, a contrast of 8 points.", "Between 0.5 and 5 eV, a small sphere of it in water absorbs with its most prominent peak at 4.76 eV, where its cross-section for each volume is 52 μm² per μm³ and ε is 0.12 + 6.8i for the polarisation that absorbs most. The sphere's plasmon needs ε₁ near −3.5 and a small ε₂.", "From 3.37 eV to 4.74 eV, ε₁ is negative for one polarisation and positive for another, and that is the widest of several such stretches. But to count as hyperbolic it has to be larger in size than ε₂ in both, and no such range is 0.05 eV wide. Within that stretch it comes nearest at 4.20 eV, where ε is 1.2 + 11i across c and −1.1 + 9.7i along c."]}, "run_times": {"this_property": ["r²SCAN single point with independent-particle optics (5 atoms, 1,458 k-points, 71 bands, k·p interpolation between the k-points, spin-polarised): 2.2 min on 4 vCPUs (AMD EPYC)."]}}